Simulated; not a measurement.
{"formula": "AgCu2PdCl6", "space_group": "P-1", "property": "magnetic ground state among collinear orders", "method": {"name": "r²SCAN+U+rVV10 (U = 3 eV on Cu)", "program": "dft", "known_error": "It can choose the wrong order, or give one to a crystal that really has none, and on three antiferromagnets of divalent Cu in our tests, r²SCAN with a U made the strongest coupling 1.3 to 1.9 times the measured one. Its competing phases and elements may have used any of our builds. Put on one zero, their energies agreed within 0.13 meV per atom in nine of ten, but about one magnetic run in fifty ended in another state."}, "notes": ["The moments are spins alone, and a site's is that within a sphere whose radius is about 0.4 of its atom's shortest bond.", "A label such as Cl3 counts that element's sites, in the structure's order.", "The polarisation is averaged over about 0.1 eV."], "caution": "Some of these results are doubtful; see the notes after them.", "values": {"magnetic_order": "ferromagnetic", "kind_of_order_is_decided_in_this_method": false, "net_moment_μB_per_formula_unit": 1.0, "magnetisation_T": 0.056, "site_moments_μB": {"Pd": 0.66, "Cl3": 0.03, "Cl1": 0.03, "Cl2": 0.06}, "spin_polarisation_at_fermi_level_percent": 100, "whole_band_gap_of_the_insulating_spin_eV": 0.62, "list_of_orders": [{"order": "parallel spins", "energy_meV_per_magnetic_atom": 0}, {"order": "spins opposed in none of the Pd–Pd pairs at 6.33 Å, half at 6.37 Å and none at 6.87 Å", "energy_meV_per_magnetic_atom": 10.0}, {"order": "spins opposed in none of the Pd–Pd pairs at 6.33 Å, all at 6.37 Å and all at 6.87 Å", "energy_meV_per_magnetic_atom": 18.6}, {"order": "spins opposed in all of the Pd–Pd pairs at 6.33 Å, all at 6.37 Å and none at 6.87 Å", "energy_meV_per_magnetic_atom": 22}]}, "structure": {"cell": {"a": 6.331, "b": 6.365, "c": 6.872, "alpha": 63.64, "beta": 62.8, "gamma": 60.9}, "sites": [["Ag", "1a", 0, 0, 0], ["Cu", "2i", 0.2352, 0.2441, 0.2735], ["Pd", "1h", 0.5, 0.5, 0.5], ["Cl", "2i", 0.1134, 0.4131, 0.739], ["Cl", "2i", 0.2598, 0.8913, 0.2569], ["Cl", "2i", 0.4173, 0.7342, 0.7396]], "relaxed_in": "r²SCAN+U+rVV10 (U = 3 eV on Cu)", "starting_structure": "a calculated one from the Alexandria database"}, "ground_state": {"method": "r²SCAN+U+rVV10", "program": "dft", "energy_above_hull_meV_per_atom": 38}, "notes_on_the_results": {"notes": ["By their coarse meshes of k-points, the list's energies can be several meV off.", "The crystal's relaxation moved far from the starting structure.", "The crystal's strongest bonds, judged by their lengths, formed layers before its relaxation, and now form a three-dimensional network.", "The magnetic order is undecided, since the lowest states are too close to rank with confidence. One of them has opposed spins and no net moment, and the values are for another.", "No state is clearly lower than this one, of those found from 21 collinear starts. The list's distances and energies, per Pd, are from rougher runs with fewer k-points, on the structure relaxed from parallel spins. With the two compared states relaxed and with the full k-points, the best other state (spins opposed in none of the pairs at 6.33 Å, all at 6.37 Å and all at 6.87 Å) lies 0.6 meV per Pd lower. That is so slight that parallel spins are shown by convention. The list leaves out further states, from +25 up.", "The best other state, which lay at +18.6 meV per Pd in the rougher runs, has relaxed into a structure that differs from the ground state's by a strain of up to 1.9% and shifts of up to 0.04 Å. A start with parallel spins that is relaxed from there reaches no clearly lower form.", "It is a half-metal, with its gap in the minority spin.", "The crystal comes out as a metal with its U, which suits insulators: a U favours moments, and an order of charges or orbitals that would open a gap can be missed."]}}